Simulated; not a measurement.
{"formula": "Ag2SF", "space_group": "Imma", "property": "Bader charges", "method": {"name": "r²SCAN, with Bader's analysis of the density", "program": "our DFT code", "known_error": "In our tests on over 100 crystals, our DFT code's and VASP's mean charges of an element differed by 0.01 e in the median, and by about 0.3 e at most, in perchlorates, where our DFT code's match a calculation with all the electrons."}, "notes": ["A Bader charge is not an oxidation state: in a salt it's usually smaller, and in an alloy it also counts how the atoms share the space.", "Our own script averages the atoms' charges, and gives any maximum of the density on a bond between two like atoms of a non-metal or metalloid to those atoms.", "Electrons between the atoms, as in an electride, count as an atom's unless the density has a maximum there."], "structure": {"cell": {"a": 5.13, "b": 5.166, "c": 9.824}, "sites": [["Ag", "4e", 0, 0.25, 0.1157], ["Ag", "4e", 0, 0.25, 0.6392], ["S", "4e", 0, 0.25, 0.3711], ["F", "4e", 0, 0.25, 0.8838]], "relaxed_in": "r²SCAN", "starting_structure": "a calculated one from the Alexandria database"}, "values": {"mean_charges_e": {"Ag": 0.68, "S": -0.59, "F": -0.77}, "mean_basin_volumes_Å3": {"Ag": 16.8, "S": 19.7, "F": 11.7}}, "ground_state": {"method": "r²SCAN", "program": "our DFT code", "energy_above_hull_meV_per_atom": 9, "magnetic_order": "none"}, "run_times": {"this_property": ["Our DFT code, r²SCAN single point with Bader charges (8 atoms, 720 k-points): 24 s on 4 vCPUs (AMD EPYC)."]}}